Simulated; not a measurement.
{"formula": "SrLa2Au", "space_group": "P4mm", "property": "Bader charges", "method": {"name": "r²SCAN, with Bader's analysis of the density", "program": "our DFT code", "known_error": "In our tests on over 100 crystals, our DFT code's and VASP's mean charges of an element differed by 0.01 e in the median, and by about 0.3 e at most, in perchlorates, where our DFT code's match a calculation with all the electrons."}, "notes": ["Sites are numbered by element in the order of the structure's list, and are given only where an element's atoms differ by 0.05 e or more.", "A Bader charge is not an oxidation state: in a salt it's usually smaller, and in an alloy it also counts how the atoms share the space.", "Our own script averages the atoms' charges, and gives any maximum of the density on a bond between two like atoms of a non-metal or metalloid to those atoms.", "Electrons between the atoms, as in an electride, count as an atom's unless the density has a maximum there.", "The values leave out spin–orbit coupling.", "The remaining notes are on the crystal's structure and ground state.", "r²SCAN can give a metal moments that are too large, or that the real one lacks, and can choose the wrong order."], "structure": {"cell": {"a": 3.83, "c": 9.638}, "sites": [["Sr", "1a", 0, 0, 0], ["La", "1a", 0, 0, 0.3811], ["La", "1b", 0.5, 0.5, 0.649], ["Au", "1b", 0.5, 0.5, 0.2097]], "relaxed_in": "r²SCAN", "starting_structure": "a calculated one from the Alexandria database"}, "values": {"mean_charges_e": {"Sr": 1.17, "La": 0.28, "Au": -1.72}, "charges_of_unlike_sites_e": {"La1": 0.87, "La2": -0.32}, "mean_basin_volumes_Å3": {"Sr": 25.2, "La": 39.4, "Au": 37.4}}, "ground_state": {"method": "r²SCAN", "program": "our DFT code", "energy_above_hull_meV_per_atom": 89, "magnetic_order": "ferromagnetic"}, "run_times": {"this_property": ["Our DFT code, r²SCAN single point with Bader charges, 2 runs (4 atoms, 1,568 k-points, spin-polarised): 6.5 to 19 min each on 4 vCPUs."]}}